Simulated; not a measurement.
{"formula": "GaPO4", "space_group": "P3_121", "property": "orbital make-up of the electronic states", "method": {"name": "r²SCAN, with Löwdin's projections of the states", "program": "our DFT code", "known_error": "In our tests on 61 crystals, our DFT code and VASP agreed within 0.05 eV on a centre and 1 point on a share nine times in ten, but another choice of orbitals often changes a share by 10 to 60% of itself, and typically moves a centre by 0.1 eV, or by 0.3 for an early metal's d and 0.7 for a metal's p."}, "notes": ["Our DFT code projects the states on free atoms' orbitals, made orthogonal by Löwdin's method, and our own script averages over energy, so counts and shares are approximate.", "A shell's centre is the mean energy of the middle 80% of its filled states, over all its element's atoms, and its marks are the means around their 10% and 90% points. Its count includes its share of the bonds, so a formally empty shell has one too.", "What a shell has below the lowest energy that is counted, as in the 2s bands of N, O and F, is left out, so its count can be short.", "Energies are from the valence-band top, and states are counted down to −12 eV, or −17 for Ga 4s. A shell may have gaps between its marks, so its centre is a mean and needn't be a level. Weight in a distant band can pull a mark far out, and the centre too.", "The shares of the highest filled and the lowest empty state are means over any states that are degenerate with them. Those within 0.3 eV can differ, since a flatter band nearby can outweigh that state.", "The remaining notes are on the crystal's structure and ground state.", "The gap in r²SCAN is typically 20 to 30% too narrow, by our tests."], "caution": "Some of these results are doubtful; see the notes after them.", "values": {"filled_shells": {"Ga 4s": {"electrons_per_atom": 0.5, "centre_eV": -7.14, "lower_mark_eV": -8.7, "upper_mark_eV": -3.5}, "Ga 4p": {"electrons_per_atom": 0.8, "centre_eV": -4.37, "lower_mark_eV": -7.0, "upper_mark_eV": -1.6}, "P 3p": {"electrons_per_atom": 1.0, "centre_eV": -4.77, "lower_mark_eV": -6.5, "upper_mark_eV": -2.2}, "O 2p": {"electrons_per_atom": 5.0, "centre_eV": -2.43, "lower_mark_eV": -6.3, "upper_mark_eV": -0.3}}, "shares_within_0.3_eV_of_the_valence_band_top_percent": {"O 2p": 98, "the rest": 2}, "shares_within_0.3_eV_of_the_conduction_band_bottom_percent": {"Ga 4s": 49, "O 2p": 9, "Ga 4p": 4, "P 3p": 1, "the rest": 37}, "shares_of_the_highest_filled_state_percent": {"O 2p": 99, "the rest": 1}, "shares_of_the_lowest_empty_state_percent": {"Ga 4s": 52, "O 2p": 8, "the rest": 40}}, "structure": {"cell": {"a": 4.905, "c": 11.081}, "sites": [["Ga", "3a", 0.4562, 0, "1/3"], ["P", "3b", 0.4561, 0, "5/6"], ["O", "6c", 0.0887, 0.681, 0.2746], ["O", "6c", 0.1345, 0.726, 0.7951]], "relaxed_in": "r²SCAN", "starting_structure": "a measured one from the Crystallography Open Database"}, "ground_state": {"method": "r²SCAN", "program": "our DFT code", "energy_above_hull_meV_per_atom": 0, "magnetic_order": "none"}, "notes_on_the_results": {"notes": ["The rest of the states lies in shells that aren't named, such as most elements' outer s, or in no orbital, as between the atoms. At the lowest empty state it is so large that the named shells are a poor description."]}, "run_times": {"this_property": ["Our DFT code, r²SCAN single point with density of states (18 atoms, 108 k-points, 845-point k-mesh for the density of states): 18 s on 16 vCPUs (AMD EPYC)."]}}